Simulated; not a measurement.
{"formula": "Tl3Cd2NpSe6", "space_group": "C2/m", "property": "magnetic ground state among collinear orders", "method": {"name": "r²SCAN+rVV10", "program": "dft", "known_error": "On compounds of Ce, Yb and the actinides in our tests, it told rightly whether a magnet has a net moment or is an antiferromagnet in 29 of 41, and gave moments to 30 of 43 that have no magnetic order."}, "notes": ["The moments are spins alone, and a site's is that within a sphere whose radius is about 0.4 of its atom's shortest bond.", "A label such as Se1 counts that element's sites, in the structure's order.", "A partly filled 5f shell has several states in r²SCAN, and a calculation can end in one that is up to 0.1 eV per atom above the lowest, with another gap and another ranking of the magnetic orders.", "The moments on neptunium are the spins alone, without the orbital moment, which opposes the spin and is usually as large or larger. The real moments on neptunium, and their order, may be quite different, or they may vanish.", "r²SCAN puts the filled 5f levels of neptunium too high and the empty ones too low, so the real gap may be much wider than r²SCAN's. The ground state leaves out spin–orbit coupling, which may narrow or close its gap."], "caution": "Some of these results are doubtful; see the notes after them.", "structure": {"cell": {"a": 6.973, "b": 12.104, "c": 8.013, "beta": 106.64}, "sites": [["Tl", "2a", 0, 0, 0], ["Tl", "4g", 0, 0.3304, 0], ["Cd", "4h", 0, 0.1656, 0.5], ["Np", "2d", 0, 0.5, 0.5], ["Se", "4i", 0.247, 0, 0.7139], ["Se", "8j", 0.2325, 0.3379, 0.7073]], "relaxed_in": "r²SCAN+rVV10", "starting_structure": "a calculated one from the Alexandria database"}, "values": {"magnetic_order": "antiferromagnetic", "kind_of_order_is_decided_in_this_method": true, "net_moment_μB_per_formula_unit": 0.0, "site_moments_μB": {"Np": [2.76, -2.76], "Se1": [0.08, -0.08], "Se2": [0.09, -0.09]}, "list_of_orders": [{"order": "the ground state's order (spins opposed in none of the Np–Np pairs at 6.98 Å and all at 8.03 Å)", "energy_meV_per_magnetic_atom": -17.3}, {"order": "spins opposed in 2/3 of the Np–Np pairs at 6.98 Å and all at 8.03 Å", "energy_meV_per_magnetic_atom": -11.2}, {"order": "spins opposed in 2/3 of the Np–Np pairs at 6.98 Å and none at 8.03 Å", "energy_meV_per_magnetic_atom": -10.0}, {"order": "parallel spins", "energy_meV_per_magnetic_atom": 0}]}, "ground_state": {"method": "r²SCAN+rVV10", "program": "dft", "energy_above_hull_meV_per_atom": 58}, "notes_on_the_results": {"notes": ["By their coarse meshes of k-points, the list's energies can be several meV off.", "Spins are parallel out to 6.98 Å, and opposed in all of the Np–Np pairs at 8.01 Å and in all at 8.99 Å. The spins form alternating (001) layers, 7.7 Å apart. With its spins parallel, the net moment is 2.00 μB per formula unit, which counts the spin outside the spheres too.", "This is the lowest state found from seven collinear starts. The list's distances and energies, per Np, are from rougher runs with fewer k-points, on the structure relaxed from parallel spins. With the two compared states relaxed and with the full k-points, this state lies 17.8 meV per Np below parallel spins. The list leaves out further states, from −5.5 up.", "A further run with spin–orbit coupling isn't counted, since we couldn't show that it has the same state of the electrons.", "The electrons can settle in several states here, whose bands differ. The runs for the bands were checked against the state that gives the energy, by their energy and their gap on its k-mesh.", "A further start on the same structure and k-points, with the DFT code's light search for a lower state, ended at the same energy. That search tries few states, and is no full test of this one's stability, so there may be a lower one, with other bands."]}}